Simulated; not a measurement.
{"formula": "Sr5Te4Se", "space_group": "I4/mmm", "property": "band gap", "method": {"name": "HSE06, without phonons or spin–orbit coupling, but for the values that name the coupling", "program": "dft", "known_error": "In our tests on 150 semiconductors to which it gave 1 to 4 eV, HSE06 missed the measured gap by 0.3 eV on average, and was up to about 1 eV too narrow in ionic ones."}, "notes": ["HSE06's band edges were sought on its k-mesh, at points where the ground state's bands lie at or near their edges, and where its own levels pointed to a narrower gap. So a place that symmetry doesn't fix is usually taken from those bands, and is only rough.", "The change that spin–orbit coupling makes to the gap is from HSE06 made self-consistent with it.", "In our tests on 16 gaps under 4 eV, HSE06 with the coupling was 0.2 eV narrower than measured on average, and it can be 1 eV narrower in an ionic crystal.", "Coordinates of k are in the reciprocal axes of the conventional cell."], "structure": {"cell": {"a": 4.664, "c": 32.897}, "sites": [["Sr", "2a", 0, 0, 0], ["Sr", "4e", 0, 0, 0.2], ["Sr", "4e", 0, 0, 0.4043], ["Te", "4e", 0, 0, 0.099], ["Te", "4e", 0, 0, 0.3016], ["Se", "2b", 0, 0, 0.5]], "relaxed_in": "r²SCAN+rVV10", "starting_structure": "a calculated one from the Alexandria database"}, "values": {"band_gap_eV": 2.47, "gap_type": "indirect", "valence_top_at": "Γ", "conduction_bottom_at": "zone-boundary point k = (0, 0, 1)", "least_direct_gap_eV": 2.52, "least_direct_gap_at": "near k = (0, 0, 0.67)", "band_gap_with_spin_orbit_eV": 2.17, "least_direct_gap_with_spin_orbit_eV": 2.23}, "ground_state": {"method": "r²SCAN+rVV10", "program": "dft", "energy_above_hull_meV_per_atom": 19, "band_gap_eV": 2.09, "band_gap_with_spin_orbit_eV": 1.83, "magnetic_order": "none"}, "notes_on_the_results": {"notes": ["At their nearest, the two edges' k-points lie 0.19 Å⁻¹ apart."]}, "run_times": {"this_property": ["HSE06 single point with band energies, 2 runs (10 atoms, 25 k-points): 18 s (bands at 2 k-points) and 19 s (bands at 4 k-points) on 16 vCPUs (AMD EPYC).", "HSE06+SOC single point with band energies (10 atoms, 25 k-points, bands at 2 k-points): 80 s on 32 vCPUs (AMD EPYC).", "Together these used 53 vCPU-minutes."]}}